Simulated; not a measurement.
{"formula": "NaHg2O2I", "space_group": "P6_222", "property": "lattice thermal conductivity", "of": {"temperature_K": 600}, "method": {"name": "the phonons' Boltzmann equation with three-phonon, four-phonon and isotope scattering, and wave-like tunnelling between branches, on forces from r²SCAN", "program": "The DFT code, phono3py 4.13 and FourPhonon 1.3, with our own scripts for the force constants", "known_error": "In our tests near 300 K, some in PBEsol, crystals that were too anharmonic for this method or had imaginary modes came out at 0.3 to 4 times the measured value."}, "notes": ["Wavevectors q are in the reciprocal axes of the conventional cell.", "The values leave out spin–orbit coupling.", "The remaining notes are on the crystal's structure and ground state.", "The gap in r²SCAN is typically 20 to 30% too narrow, by our tests.", "With spin–orbit coupling a gap in r²SCAN is usually too narrow, so it needn't be nearer the real one than the gap without."], "caution": "Some of these results are doubtful; see the notes after them.", "values": {"conductivity_W_per_m_K": null}, "structure": {"cell": {"a": 6.692, "c": 10.117}, "sites": [["Na", "3a", 0, 0, 0], ["Hg", "6f", 0.5, 0, 0.167], ["O", "6j", 0.1497, 0.2994, 0.5], ["I", "3d", 0.5, 0, 0.5]], "relaxed_in": "r²SCAN", "starting_structure": "a measured one from the Crystallography Open Database"}, "ground_state": {"method": "r²SCAN", "program": "dft", "energy_above_hull_meV_per_atom": 0, "magnetic_order": "none"}, "notes_on_the_results": {"notes": ["The conductivity isn't settled, since at 600 K the calculated widths of its phonons are on average 9.7% of their frequencies, and we trust this perturbation theory only up to 8%. The fitted force constants give no imaginary phonon.", "The solution itself came to 1.25 W/(m K), as a mean over directions. That and the figures below may be far off, and count as no values. In our tests, crystals that were too anharmonic mostly came out at 0.4 to 0.9 times their measured conductivities, but CuI at 4 times. The force constants were fitted to the forces in 78 randomly displaced supercells, with Born charges found by perturbation theory with r²SCAN.", "By direction, the solution came to 1.55 W/(m K) in the plane of a and b, and 0.63 along c.", "The heat capacity is 1.84 MJ/(m³ K). In displacements as large as classical thermal motion's, the cubic forces are 29% of the harmonic ones. The strongest bonds set that figure, which says little of a loosely held atom. Over all the modes, most of which carry little heat, the phonons' widths are on average 9.7% of their frequencies. Four-phonon collisions make 27% of the scattering of those that carry the heat.", "Half of the heat is carried by phonons below 33 cm⁻¹, and nine tenths below 113, in a spectrum that reaches 625 and whose widest gap runs from 296 to 416. Half is carried by free paths of over 7.1 nm, in modes that hold 2.7% of the heat capacity. Half is carried by phonons that are faster than 1.5 km/s, and half by those that live longer than 4.4 ps. These medians follow whichever modes still carry the heat, so more scattering can raise them. Those figures are of the mean over directions. In the worst one, half of the heat is carried by modes that hold 0.51% of the heat capacity, and the carriers' velocities have a median component that way of 1.2 km/s, and their lifetimes a median of 6.9 ps. In the best, those are 1.7%, 1.2 km/s and 3.8 ps.", "By frequency, in steps of 25 cm⁻¹ from zero, the shares of the heat are 35, 33, 10, 5, 8, 2, 1, 0, 0 and 0%, with 5% above 250. By branch, counted from the lowest at each wavevector, the first 6 carry 18, 13, 10, 7, 3 and 6%, and the other 48 together 42%.", "These are the 8 modes with the largest shares of the heat on this mesh of 405 wavevectors, each with its number of equivalent wavevectors, its frequency, speed and lifetime, and their joint share: branch 4 at q = (1/9, 0, 1/5), ×12, 23 cm⁻¹, 2.7 km/s, 9.4 ps, 3.8%; branch 1 at q = (1/9, 0, 1/5), ×12, 12 cm⁻¹, 1.4 km/s, 26 ps, 3.0%; branch 3 at q = (1/9, 0, 0), ×6, 22 cm⁻¹, 3.2 km/s, 9.1 ps, 2.7%; branch 2 at q = (1/9, 0, 0), ×6, 10 cm⁻¹, 1.6 km/s, 36 ps, 2.6%; branch 1 at q = (1/9, 0, 0), ×6, 5 cm⁻¹, 0.86 km/s, 97 ps, 2.1%; branch 3 at q = (1/9, 0, 2/5), ×12, 22 cm⁻¹, 2.2 km/s, 9.4 ps, 1.9%; branch 1 at q = (2/9, 1/9, 1/5), ×24, 21 cm⁻¹, 1.6 km/s, 8.2 ps, 1.6%; branch 2 at q = (1/9, 0, 1/5), ×12, 16 cm⁻¹, 1.9 km/s, 8.8 ps, 1.6%. The modes nearest Γ also stand for the longer waves that the mesh misses, so their shares, and those of the lowest frequencies, depend on the mesh. The four-phonon rates are sampled at random, so the lifetime and share of a mode that is scattered mostly that way can be far off.", "It would be 33% higher without four-phonon scattering, the same with one isotope of each element, and the same by relaxation times. Tunnelling between modes gives 26% of it, or 0.33 W/(m K), which is left out of the shares of the heat above. Our own correction for the longest sound waves, which phono3py's mesh samples poorly, gives 6% of the conductivity. In grains of 100 nm, whose walls scatter every phonon, it is 1.14 W/(m K), or 91% as much. That includes 0.33 W/(m K) of tunnelling, which was calculated again with the walls' scattering added to the modes' widths. Of the heat in those grains, tunnelling aside, half is carried below 36 cm⁻¹ and nine tenths below 117, and the lowest three branches carry 37%. With tunnelling, the conductivity within such a grain is 1.42 W/(m K) along a, 1.42 along b and 0.56 along c. Tunnelling isn't calculated again for the mean values without four-phonon scattering and with one isotope of each element, but is held at 0.33 W/(m K).", "By the fitted force constants, the lowest optical mode at Γ is 19 cm⁻¹, moving the atoms mostly perpendicular to c, with 68% of its kinetic energy on Hg and 21% on I; and the lowest mode of the waves that double the cell, at A, is 13 cm⁻¹, moving the atoms mostly perpendicular to c, with 68% of its kinetic energy on Hg and 22% on I. Under 40 cm⁻¹ the fit can be off by tens of cm⁻¹, and can hide a weak instability. A mode can be low because its atoms are heavy, so these shares needn't show which atom is held most loosely.", "At 600 K its phonons are strongly damped. Heat then also shifts their frequencies, which is left out, and can change the value by a third or more.", "A separate calculation of its harmonic spectrum, by frozen waves, found no imaginary mode at its own wavevectors."]}, "run_times": {"this_property": ["Drawing of randomly displaced supercells: 2 s on 4 vCPUs (Intel Xeon).", "r²SCAN single point, 82 runs: from 10 s (54 atoms, 2×2×2 k-mesh) to 73 s (90 atoms, 12 k-points) on 16 vCPUs, summing to 37 min.", "r²SCAN DFPT permittivity and Born charges with their ground state (18 atoms, 48 k-points, further k-points of its own for the field's response): 29 s on 16 vCPUs (AMD EPYC).", "phono3py and FourPhonon, phonon Boltzmann transport with three-phonon scattering and randomly sampled four-phonon processes, after a fit of force constants to given forces (18 atoms, 405 three-phonon q-points): 4.2 min on 16 vCPUs (AMD EPYC).", "Together these used 11 vCPU-hours."]}}